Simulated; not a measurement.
{"material": "amorphous SiO₂/largely crystalline HfO₂ with an oxide layer of C, at 10.9×10¹⁴ cations/cm²", "family": "thinner and thicker dipole layers between amorphous silica and largely crystalline hafnia", "design": {"dopant": "C", "codopant": null, "share": 50, "cations": 12}, "added_cations_1e14_per_cm2": {"C": 10.88}, "method": "Learned potentials made this structure. NEP89 quenched the two films, and PET-MAD relaxed them, and then, with every mass set to 25 u, melted the middle of the stack at 5000 K, held it at 3200 K for 4.5 ps, cooled it to 1400 K in 9 ps and then to 100 K, and relaxed it. r²SCAN at 500 eV (PAW, Γ point, dipole correction) then relaxed it for up to 12 steps, towards 0.12 eV/Å. Atoms tagged 0 stayed where the potentials put them, and those tagged 2 moved as one body. The undoped stacks' and crystalline oxides' values were calculated beforehand in the DFT code, with the same PAW files. A threshold shift is the vacuum step of a blank, which is the same stack with a layer of HfO₂, less this stack's. In trials with C alone, at eight cations a cell, no chain of bonds joined the silica to the hafnia in 12 of 16 cells. The shift of such a cell is that of two separate faces with the oxide between them, and not of a bonded gate stack. About half of the carbon was free CO₂. The blank's layer has as many cations as this one. What HSE06 adds to the blank is taken from a blank with eight. No cell was tested for whether bonds still join the silica to the hafnia.", "check_against_measurements": "At this dose the method failed its check. With La, Al and Y, mean shifts from the blank were 0.37 V off, where predicting no shift gives 0.29, though the three came out in the measured order. From the stack with no layer, which wasn't the check's zero, they were 0.20 V off. The measured values were interpolated or scaled from other doses, and the other elements and quantities are unchecked at this one. No measured shift was compared for C.", "limits": "There is no silicon channel, gate metal or fixed charge, and the layer was put at the interface by hand. The potentials have no explicit long-range electrostatics. PET-MAD's energies favour large dipoles more than r²SCAN's do, so it probably exaggerates differences between layers. The slab's free faces can set its gap. The melt's height is fixed by an assumed volume for each oxide, which the added thickness mostly repeats.", "note": "This is one small glass. Its step scatters from glass to glass by 0.6 to 1.2 V, depending on the layer, so only the mean of many is a prediction. A state's shares are as the DFT code divides it among the atoms, and another division would give other shares.", "zero_of_the_shifts": "The blank only adds HfO₂ to HfO₂, which should shift nothing, yet its vacuum step lies 0.41 ± 0.05 V from that of the stack with no layer, for an unknown cause. So the zero of these shifts is unsure by about that much, and those from the blank were mostly more negative than the measured ones.", "left_out_of_the_mean_because": "the gap was under 0.2 eV", "r2SCAN": {"vacuum_step_hafnia_less_silica_eV": -1.645, "slab_gap_eV": 0.046, "highest_filled_state_shares": {"Si": 0.06, "O": 0.52, "Hf": 0.0, "C": 0.42}, "lowest_empty_state_shares": {"Si": 0.05, "O": 0.46, "Hf": 0.0, "C": 0.49}, "threshold_shift_V": 0.021, "largest_force_left_eV_per_angstrom": 1.484, "dopants": {"C": {"effective_coordination_number": 2.07, "oxygen_bond_angstrom": 1.19, "share_of_its_oxygens_on_Si": 0.08, "share_of_its_oxygens_on_Hf": 0.19}}, "Si_O_Si_bridges": 46, "oxygens_on_one_Si": 3, "O_O_bonds": 1}, "structure_from_the_learned_potentials": {"cell_angstrom": [10.5, 10.5, 32.0], "elements": "Si Si O O O O Si Si O Si Si Si O O Si O O O O O Si Si Si O Si Si O O Si Si O Si O O O O O Si Si O O O O O O O O O O O Si O Si O O O Si O O O Si O O O O O O O O Si Si O O O O O Hf Hf Hf O O O Hf O O O O O Hf O Hf O Hf O O O O Hf O O Hf O Hf Hf Hf O O Hf Hf O Hf O O O O O Hf O O O O O Hf Hf Hf O Hf O Hf O O O O O O Hf O O O O O Hf O Hf C C O C O O C O O O O C O O O C O O O C C O O O O O O C C C O O O C O O", "tags": "111011101000100000101010100111110001000011100110010010100101111001100101112111111212122221212121122212221112112222121112212121122211112222221121111111111111111111111111111111111111", "positions_angstrom": [[9.74, 7.115, 12.888], [7.971, 1.295, 9.064], [1.634, 5.596, 9.321], [2.651, 1.291, 7.107], [7.711, 5.708, 16.118], [8.554, 9.911, 11.798], [4.632, 8.316, 12.15], [8.625, 1.405, 5.998], [4.62, 6.711, 12.168], [2.862, 2.906, 7.038], [1.826, 6.92, 8.391], [10.411, 3.842, 5.948], [5.594, 3.643, 13.398], [6.499, 3.457, 7.271], [7.624, 4.631, 7.315], [4.256, 3.054, 6.116], [7.015, 5.874, 6.491], [8.949, 10.359, 5.575], [6.067, 8.995, 12.198], [7.37, 8.236, 5.45], [10.154, 9.794, 11.698], [3.783, 0.12, 7.145], [2.292, 4.176, 9.735], [3.461, 9.398, 6.114], [7.54, 8.627, 11.652], [7.291, 8.768, 8.656], [8.755, 1.414, 7.641], [3.657, 9.146, 11.172], [9.262, 4.363, 12.369], [7.123, 4.115, 10.065], [0.146, 8.436, 12.434], [8.717, 5.61, 15.006], [2.096, 7.242, 5.244], [6.136, 8.044, 7.766], [7.091, 1.838, 5.512], [10.126, 3.02, 12.153], [9.135, 4.276, 6.861], [0.604, 6.722, 5.732], [6.324, 7.329, 6.302], [3.176, 3.6, 8.496], [0.562, 0.612, 11.633], [9.35, 1.471, 10.025], [7.029, 2.504, 9.656], [7.843, 4.937, 8.879], [9.776, 2.42, 5.366], [7.47, 8.102, 10.12], [1.922, 8.228, 9.364], [1.421, 3.504, 6.531], [3.222, 7.095, 7.567], [7.978, 4.257, 11.421], [3.409, 7.758, 6.089], [8.639, 8.682, 7.697], [4.49, 5.847, 10.751], [4.869, 7.239, 5.58], [4.323, 7.198, 9.772], [10.0, 7.893, 5.467], [8.78, 8.806, 6.048], [6.569, 1.676, 12.643], [7.026, 10.352, 8.904], [5.75, 4.934, 10.357], [0.08, 2.077, 10.928], [9.725, 6.797, 14.482], [10.176, 9.281, 9.949], [5.224, 0.85, 6.92], [3.758, 9.966, 8.606], [1.246, 2.956, 10.178], [3.3, 4.744, 10.901], [0.204, 5.249, 5.111], [0.657, 6.54, 7.349], [3.503, 8.659, 9.592], [5.748, 2.313, 6.399], [8.799, 4.412, 13.929], [7.179, 1.477, 15.784], [9.038, 1.984, 22.512], [7.918, 2.497, 26.883], [7.287, 9.922, 14.711], [7.493, 5.505, 21.408], [4.619, 4.555, 22.758], [5.394, 7.92, 22.627], [5.336, 8.216, 20.614], [7.372, 0.024, 20.563], [2.668, 6.002, 26.877], [2.223, 7.815, 22.496], [10.36, 2.5, 26.826], [6.184, 2.008, 23.11], [7.92, 5.996, 26.878], [2.661, 9.501, 26.881], [10.314, 7.752, 24.87], [9.064, 7.749, 26.456], [3.758, 9.143, 22.905], [6.478, 9.497, 25.356], [0.97, 2.564, 23.258], [9.065, 0.746, 26.458], [1.131, 6.002, 23.229], [7.591, 4.244, 25.067], [7.436, 6.358, 19.661], [9.035, 9.838, 22.896], [3.812, 0.748, 26.456], [5.064, 0.747, 24.872], [7.593, 0.744, 25.07], [4.027, 9.523, 19.699], [5.064, 7.746, 24.869], [3.812, 7.75, 26.453], [3.814, 4.249, 26.458], [4.37, 0.97, 22.855], [7.648, 7.741, 21.81], [2.254, 7.906, 15.151], [1.228, 6.002, 25.35], [9.439, 7.818, 22.901], [8.975, 5.81, 22.924], [6.478, 5.996, 25.355], [7.592, 7.748, 25.068], [5.064, 4.247, 24.873], [10.315, 0.748, 24.87], [0.256, 7.807, 21.454], [10.361, 6.001, 26.823], [7.438, 8.295, 19.791], [0.983, 1.614, 16.24], [9.288, 8.812, 19.318], [2.342, 7.752, 25.062], [2.343, 0.751, 25.065], [6.296, 9.684, 23.245], [6.477, 2.494, 25.356], [0.644, 9.158, 19.897], [1.225, 9.501, 25.351], [3.772, 6.421, 22.502], [0.14, 0.778, 22.712], [10.356, 9.501, 26.826], [1.229, 2.5, 25.353], [2.667, 2.501, 26.882], [3.669, 2.786, 22.794], [1.128, 9.441, 23.299], [9.113, 4.248, 20.976], [5.889, 4.353, 21.339], [5.103, 9.497, 26.824], [9.065, 4.245, 26.454], [5.109, 2.497, 26.83], [5.11, 6.001, 26.829], [7.913, 9.497, 26.889], [2.343, 4.25, 25.067], [6.224, 6.029, 23.228], [10.466, 4.36, 22.7], [10.315, 4.246, 24.868], [7.573, 0.691, 22.478], [4.222, 5.659, 16.134], [0.316, 0.923, 15.598], [7.388, 8.108, 17.4], [1.936, 3.704, 13.845], [0.523, 10.227, 7.993], [6.144, 9.915, 18.855], [6.535, 7.972, 16.626], [4.019, 1.154, 18.337], [2.355, 2.722, 13.391], [3.146, 9.004, 17.916], [10.161, 0.238, 14.916], [0.112, 9.745, 8.941], [5.669, 7.908, 15.865], [2.086, 9.829, 18.536], [4.197, 5.71, 14.968], [4.037, 1.803, 15.489], [0.791, 4.167, 20.816], [4.037, 3.291, 19.236], [2.534, 8.422, 20.611], [4.046, 2.227, 18.806], [7.238, 0.449, 15.255], [0.551, 0.318, 20.836], [3.898, 2.845, 15.968], [4.221, 5.659, 17.288], [4.352, 0.537, 20.959], [1.48, 4.68, 14.28], [10.115, 5.75, 12.091], [3.091, 8.256, 14.472], [10.189, 4.106, 20.086], [6.724, 0.47, 19.449], [6.723, 1.607, 19.085], [4.18, 0.772, 14.968], [10.062, 3.953, 18.912], [6.08, 2.659, 13.027], [8.19, 7.45, 12.527], [3.94, 8.681, 13.754]]}, "structure_after_r2SCAN": {"cell_angstrom": [10.5, 10.5, 32.0], "elements": "Si Si O O O O Si Si O Si Si Si O O Si O O O O O Si Si Si O Si Si O O Si Si O Si O O O O O Si Si O O O O O O O O O O O Si O Si O O O Si O O O Si O O O O O O O O Si Si O O O O O Hf Hf Hf O O O Hf O O O O O Hf O Hf O Hf O O O O Hf O O Hf O Hf Hf Hf O O Hf Hf O Hf O O O O O Hf O O O O O Hf Hf Hf O Hf O Hf O O O O O O Hf O O O O O Hf O Hf C C O C O O C O O O O C O O O C O O O C C O O O O O O C C C O O O C O O", "tags": "111011101000100000101010100111110001000011100110010010100101111001100101112111111212122221212121122212221112112222121112212121122211112222221121111111111111111111111111111111111111", "positions_angstrom": [[10.072, 6.996, 12.651], [8.023, 1.259, 9.084], [1.605, 5.542, 9.26], [2.651, 1.291, 7.107], [8.119, 5.836, 16.096], [8.837, 9.733, 11.667], [4.887, 8.295, 12.225], [8.625, 1.405, 5.998], [4.78, 6.687, 12.175], [2.862, 2.906, 7.038], [1.826, 6.92, 8.391], [10.411, 3.842, 5.948], [5.85, 3.443, 13.609], [6.499, 3.457, 7.271], [7.624, 4.631, 7.315], [4.256, 3.054, 6.116], [7.015, 5.874, 6.491], [8.949, 10.359, 5.575], [6.39, 8.836, 12.33], [7.37, 8.236, 5.45], [10.416, 9.566, 11.263], [3.783, 0.12, 7.145], [2.311, 4.188, 9.742], [3.461, 9.398, 6.114], [7.781, 8.504, 11.602], [7.291, 8.768, 8.656], [8.755, 1.414, 7.641], [4.064, 9.142, 11.137], [9.466, 4.24, 12.33], [7.213, 4.069, 10.092], [0.432, 8.285, 12.173], [8.951, 5.718, 14.842], [2.096, 7.242, 5.244], [6.136, 8.044, 7.766], [7.091, 1.838, 5.512], [10.235, 2.828, 12.197], [9.135, 4.276, 6.861], [0.604, 6.722, 5.732], [6.324, 7.329, 6.302], [3.176, 3.6, 8.496], [0.719, 0.48, 11.404], [9.364, 1.5, 10.027], [7.064, 2.477, 9.655], [7.843, 4.937, 8.879], [9.776, 2.42, 5.366], [7.448, 8.047, 10.078], [2.197, 8.019, 9.614], [1.421, 3.504, 6.531], [3.222, 7.095, 7.567], [8.175, 4.179, 11.378], [3.409, 7.758, 6.089], [8.639, 8.682, 7.697], [4.614, 5.842, 10.761], [4.869, 7.239, 5.58], [4.549, 7.116, 9.714], [10.0, 7.893, 5.467], [8.78, 8.806, 6.048], [6.989, 1.587, 12.802], [7.026, 10.352, 8.904], [5.841, 4.825, 10.488], [0.175, 1.952, 10.887], [10.02, 6.783, 14.276], [10.286, 9.107, 9.691], [5.224, 0.85, 6.92], [3.758, 9.966, 8.606], [1.288, 2.968, 10.201], [3.357, 4.791, 10.858], [0.204, 5.249, 5.111], [0.657, 6.54, 7.349], [3.71, 8.604, 9.626], [5.748, 2.313, 6.399], [8.974, 4.429, 13.881], [8.211, 1.368, 15.621], [9.803, 2.059, 22.914], [8.702, 2.594, 27.334], [8.066, 9.703, 14.818], [8.3, 5.583, 21.859], [5.413, 4.656, 23.204], [6.175, 8.011, 23.061], [6.1, 8.31, 21.055], [8.108, 0.076, 20.984], [3.453, 6.098, 27.327], [2.995, 7.905, 22.942], [11.144, 2.596, 27.276], [6.974, 2.086, 23.557], [8.704, 6.092, 27.328], [3.446, 9.597, 27.331], [11.098, 7.849, 25.32], [9.849, 7.846, 26.906], [4.538, 9.214, 23.359], [7.262, 9.593, 25.806], [1.738, 2.654, 23.694], [9.85, 0.843, 26.908], [1.94, 6.09, 23.692], [8.375, 4.34, 25.517], [8.179, 6.405, 20.119], [9.8, 9.938, 23.358], [4.596, 0.845, 26.906], [5.848, 0.844, 25.322], [8.377, 0.841, 25.52], [4.77, 9.598, 20.151], [5.849, 7.843, 25.319], [4.596, 7.846, 26.903], [4.599, 4.346, 26.908], [5.151, 1.072, 23.316], [8.421, 7.816, 22.237], [2.515, 8.201, 15.028], [2.013, 6.098, 25.8], [10.18, 7.921, 23.35], [9.767, 5.898, 23.4], [7.262, 6.092, 25.805], [8.376, 7.845, 25.518], [5.848, 4.344, 25.323], [11.1, 0.845, 25.32], [1.011, 7.896, 21.926], [11.145, 6.098, 27.273], [8.174, 8.346, 20.176], [1.819, 1.379, 16.037], [10.02, 8.856, 19.754], [3.126, 7.849, 25.512], [3.128, 0.848, 25.515], [7.076, 9.774, 23.693], [7.262, 2.591, 25.806], [1.391, 9.212, 20.328], [2.01, 9.598, 25.801], [4.568, 6.518, 22.932], [0.905, 0.861, 23.144], [11.14, 9.598, 27.276], [2.013, 2.597, 25.803], [3.451, 2.597, 27.332], [4.46, 2.887, 23.27], [1.913, 9.548, 23.75], [9.979, 4.395, 21.397], [6.71, 4.411, 21.823], [5.887, 9.593, 27.274], [9.85, 4.342, 26.904], [5.893, 2.593, 27.28], [5.895, 6.097, 27.279], [8.698, 9.594, 27.339], [3.127, 4.347, 25.517], [7.013, 6.124, 23.679], [11.275, 4.467, 23.152], [11.099, 4.343, 25.318], [8.341, 0.771, 22.879], [4.559, 5.727, 16.488], [1.109, 0.745, 15.375], [7.852, 7.962, 17.871], [2.313, 3.554, 13.828], [0.712, 10.034, 7.862], [6.869, 10.015, 19.265], [7.046, 7.913, 17.026], [4.609, 1.33, 18.86], [2.883, 2.64, 13.387], [3.963, 9.116, 18.36], [10.903, 0.118, 14.698], [0.472, 9.045, 8.524], [6.213, 7.958, 16.232], [2.804, 9.821, 18.959], [4.413, 5.722, 15.337], [4.76, 1.908, 15.943], [1.668, 4.419, 21.297], [4.63, 3.422, 19.866], [3.288, 8.494, 21.065], [4.637, 2.378, 19.384], [8.134, 0.286, 15.22], [1.318, 0.373, 21.28], [4.407, 2.908, 16.417], [4.699, 5.738, 17.636], [5.105, 0.608, 21.434], [1.73, 4.46, 14.257], [10.417, 5.538, 11.99], [3.489, 8.729, 14.668], [11.092, 4.436, 20.533], [7.429, 0.554, 19.895], [7.398, 1.71, 19.598], [5.11, 0.914, 15.445], [11.008, 4.502, 19.344], [6.421, 2.515, 13.211], [8.498, 7.23, 12.287], [4.309, 8.832, 13.74]]}, "run_times": ["melt and quench of 2 cells with the learned potential PET-MAD, 64 runs (180 atoms): 2,877 to 6,051 s each on 4 vCPUs (AMD EPYC, Intel Xeon).", "r²SCAN relaxation, 117 runs (180 atoms): 285 to 1,718 s each on 16 vCPUs (AMD EPYC, Intel Xeon).", "HSE06 single point, 3 runs (180 atoms): 545 to 676 s each on 16 vCPUs (AMD EPYC).", "r²SCAN relaxation, 4 runs (180 atoms): 902 to 1,943 s each on 16 vCPUs (AMD EPYC, Intel Xeon)."]}